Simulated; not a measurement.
{"series": "on β-Si₃N₄(0001) with 6.0 NH₂ and 6.0 NH per nm²: Si(nPr)L₃ binds at N–H and loses L as HL", "what_changes": "the ligand L", "about": "These values are gathered from the members' own records, and the series may have further members that aren't given here. A pair of members is compared in the methods that have both. The methods disagree on it if two put it in opposite orders, each by more than any stated margin, and it's otherwise too close to tell if one is within that margin. Signs are counted likewise. A percentage is null where the mean size is within the margin. Agreement between methods doesn't show that they're right.", "quantities": [{"quantity": "the barrier from the lowest earlier minimum on the surface to the saddle, in eV", "methods_and_checks": ["Plane-wave PAW DFT on slabs in the DFT code, with no zero-point terms. A learned potential proposed the structures, r²SCAN+rVV10 converged them, and any other method is a single point on those. This sort of step missed our check against measurements. Against 4 measured apparent activation energies, of silanes with silica's OH and of water with Al–CH₃, with zero-point terms added, r²SCAN+rVV10 was off by 0.27 eV on average (31% of their mean size), and too low in 2. On the same structures the error was 0.26 eV (30%) in HSE06-D3(BJ), 0.28 eV (33%) in rev-vdW-DF2, 0.48 eV (56%) in RPBE. Of 5 differences over 0.3 eV between those cases, r²SCAN+rVV10 had the right sign in 3, and was off by 0.45 eV (55%) on average. One reference was measured in supercritical CO₂, and one is our slope through two measured rates. No barrier of a metal precursor, or on a nitride, was checked. As a rough test of energies, one molecule's ligand exchanges in r²SCAN+rVV10 released this share of a whole cycle's measured heat, which includes the film's condensation: 72% for Al₂O₃. RPBE has no dispersion term, so can put a state that dispersion binds, as it does a large adsorbed molecule, far too high. The methods' agreement is therefore also counted without it. A value “on a cluster” is a hybrid's on the slab, corrected to the named method on a cluster that is cut from it, and so isn't independent of that hybrid's."], "members": [{"member": "Cl", "note": "Its own record lists a doubt.", "r²SCAN+rVV10": 0.54, "CCSD(T) on a cluster": 0.57, "HSE06-D3(BJ)": 0.51, "rev-vdW-DF2": 0.57, "RPBE": 1.27, "ωB97M-V": 0.55}, {"member": "OMe", "note": "Its own record lists a doubt.", "r²SCAN+rVV10": 1.12, "CCSD(T) on a cluster": 1.26, "HSE06-D3(BJ)": 1.18, "rev-vdW-DF2": 1.12, "RPBE": 1.79, "ωB97M-V": 1.21}], "agreement": {"margin": 0.03, "all methods but CCSD(T) on a cluster and RPBE": {"on_each_member's_sign": {"agree": 2, "disagree": 0}, "on_each_pair's_order": {"agree": 1, "disagree": 0}}, "all methods": {"on_each_member's_sign": {"agree": 2, "disagree": 0}, "on_each_pair's_order": {"agree": 1, "disagree": 0}}, "HSE06-D3(BJ) against r²SCAN+rVV10": {"on_each_member's_sign": {"agree": 2, "disagree": 0}, "on_each_pair's_order": {"agree": 1, "disagree": 0}, "mean_difference": 0.015, "mean_absolute_difference_as_percent_of_the_mean_size": 5.4, "mean_absolute_difference_in_changes_between_members_as_percent_of_their_mean_size": 15.5}, "rev-vdW-DF2 against r²SCAN+rVV10": {"on_each_member's_sign": {"agree": 2, "disagree": 0}, "on_each_pair's_order": {"agree": 1, "disagree": 0}, "mean_difference": 0.015, "mean_absolute_difference_as_percent_of_the_mean_size": 1.8, "mean_absolute_difference_in_changes_between_members_as_percent_of_their_mean_size": 5.2}, "ωB97M-V against r²SCAN+rVV10": {"on_each_member's_sign": {"agree": 2, "disagree": 0}, "on_each_pair's_order": {"agree": 1, "disagree": 0}, "mean_difference": 0.05, "mean_absolute_difference_as_percent_of_the_mean_size": 6.0, "mean_absolute_difference_in_changes_between_members_as_percent_of_their_mean_size": 13.8}, "CCSD(T) on a cluster against r²SCAN+rVV10": {"on_each_member's_sign": {"agree": 2, "disagree": 0}, "on_each_pair's_order": {"agree": 1, "disagree": 0}, "mean_difference": 0.085, "mean_absolute_difference_as_percent_of_the_mean_size": 10.2, "mean_absolute_difference_in_changes_between_members_as_percent_of_their_mean_size": 19.0}, "RPBE against r²SCAN+rVV10": {"on_each_member's_sign": {"agree": 2, "disagree": 0}, "on_each_pair's_order": {"agree": 1, "disagree": 0}, "mean_difference": 0.7, "mean_absolute_difference_as_percent_of_the_mean_size": 84.3, "mean_absolute_difference_in_changes_between_members_as_percent_of_their_mean_size": 10.3}}}, {"quantity": "the saddle's energy from the gas, in eV", "methods_and_checks": ["Plane-wave PAW DFT on slabs in the DFT code, with no zero-point terms. A learned potential proposed the structures, r²SCAN+rVV10 converged them, and any other method is a single point on those. This sort of step missed our check against measurements. Against 4 measured apparent activation energies, of silanes with silica's OH and of water with Al–CH₃, with zero-point terms added, r²SCAN+rVV10 was off by 0.27 eV on average (31% of their mean size), and too low in 2. On the same structures the error was 0.26 eV (30%) in HSE06-D3(BJ), 0.28 eV (33%) in rev-vdW-DF2, 0.48 eV (56%) in RPBE. Of 5 differences over 0.3 eV between those cases, r²SCAN+rVV10 had the right sign in 3, and was off by 0.45 eV (55%) on average. One reference was measured in supercritical CO₂, and one is our slope through two measured rates. No barrier of a metal precursor, or on a nitride, was checked. As a rough test of energies, one molecule's ligand exchanges in r²SCAN+rVV10 released this share of a whole cycle's measured heat, which includes the film's condensation: 72% for Al₂O₃. RPBE has no dispersion term, so can put a state that dispersion binds, as it does a large adsorbed molecule, far too high. The methods' agreement is therefore also counted without it. A value “on a cluster” is a hybrid's on the slab, corrected to the named method on a cluster that is cut from it, and so isn't independent of that hybrid's."], "members": [{"member": "Cl", "note": "Its own record lists a doubt.", "r²SCAN+rVV10": 0.0, "CCSD(T) on a cluster": -0.01, "HSE06-D3(BJ)": -0.11, "rev-vdW-DF2": 0.1, "RPBE": 1.52, "ωB97M-V": -0.04}, {"member": "OMe", "note": "Its own record lists a doubt.", "r²SCAN+rVV10": 0.36, "CCSD(T) on a cluster": 0.45, "HSE06-D3(BJ)": 0.36, "rev-vdW-DF2": 0.43, "RPBE": 2.06, "ωB97M-V": 0.4}], "agreement": {"margin": 0.03, "all methods but CCSD(T) on a cluster and RPBE": {"on_each_member's_sign": {"agree": 1, "disagree": 1}, "on_each_pair's_order": {"agree": 1, "disagree": 0}}, "all methods": {"on_each_member's_sign": {"agree": 1, "disagree": 1}, "on_each_pair's_order": {"agree": 1, "disagree": 0}}, "HSE06-D3(BJ) against r²SCAN+rVV10": {"on_each_member's_sign": {"agree": 1, "disagree": 0, "too_close_to_tell": 1}, "on_each_pair's_order": {"agree": 1, "disagree": 0}, "mean_difference": -0.055, "mean_absolute_difference_as_percent_of_the_mean_size": 30.6, "mean_absolute_difference_in_changes_between_members_as_percent_of_their_mean_size": 30.6}, "rev-vdW-DF2 against r²SCAN+rVV10": {"on_each_member's_sign": {"agree": 1, "disagree": 0, "too_close_to_tell": 1}, "on_each_pair's_order": {"agree": 1, "disagree": 0}, "mean_difference": 0.085, "mean_absolute_difference_as_percent_of_the_mean_size": 47.2, "mean_absolute_difference_in_changes_between_members_as_percent_of_their_mean_size": 8.3}, "ωB97M-V against r²SCAN+rVV10": {"on_each_member's_sign": {"agree": 1, "disagree": 0, "too_close_to_tell": 1}, "on_each_pair's_order": {"agree": 1, "disagree": 0}, "mean_difference": 0.0, "mean_absolute_difference_as_percent_of_the_mean_size": 22.2, "mean_absolute_difference_in_changes_between_members_as_percent_of_their_mean_size": 22.2}, "CCSD(T) on a cluster against r²SCAN+rVV10": {"on_each_member's_sign": {"agree": 1, "disagree": 0, "too_close_to_tell": 1}, "on_each_pair's_order": {"agree": 1, "disagree": 0}, "mean_difference": 0.04, "mean_absolute_difference_as_percent_of_the_mean_size": 27.8, "mean_absolute_difference_in_changes_between_members_as_percent_of_their_mean_size": 27.8}, "RPBE against r²SCAN+rVV10": {"on_each_member's_sign": {"agree": 1, "disagree": 0, "too_close_to_tell": 1}, "on_each_pair's_order": {"agree": 1, "disagree": 0}, "mean_difference": 1.61, "mean_absolute_difference_as_percent_of_the_mean_size": 894.4, "mean_absolute_difference_in_changes_between_members_as_percent_of_their_mean_size": 50.0}}}, {"quantity": "the adsorption energy, in eV", "methods_and_checks": ["Plane-wave PAW DFT on slabs in the DFT code, with no zero-point terms. A learned potential proposed the structures, r²SCAN+rVV10 converged them, and any other method is a single point on those. This sort of step missed our check against measurements. Against 4 measured apparent activation energies, of silanes with silica's OH and of water with Al–CH₃, with zero-point terms added, r²SCAN+rVV10 was off by 0.27 eV on average (31% of their mean size), and too low in 2. On the same structures the error was 0.26 eV (30%) in HSE06-D3(BJ), 0.28 eV (33%) in rev-vdW-DF2, 0.48 eV (56%) in RPBE. Of 5 differences over 0.3 eV between those cases, r²SCAN+rVV10 had the right sign in 3, and was off by 0.45 eV (55%) on average. One reference was measured in supercritical CO₂, and one is our slope through two measured rates. No barrier of a metal precursor, or on a nitride, was checked. As a rough test of energies, one molecule's ligand exchanges in r²SCAN+rVV10 released this share of a whole cycle's measured heat, which includes the film's condensation: 72% for Al₂O₃. RPBE has no dispersion term, so can put a state that dispersion binds, as it does a large adsorbed molecule, far too high. The methods' agreement is therefore also counted without it. A value “on a cluster” is a hybrid's on the slab, corrected to the named method on a cluster that is cut from it, and so isn't independent of that hybrid's."], "members": [{"member": "Cl", "note": "Its own record lists a doubt.", "r²SCAN+rVV10": -0.54, "CCSD(T) on a cluster": -0.58, "HSE06-D3(BJ)": -0.62, "rev-vdW-DF2": -0.47, "RPBE": 0.25, "ωB97M-V": -0.58}, {"member": "OMe", "note": "Its own record lists a doubt.", "r²SCAN+rVV10": -0.77, "CCSD(T) on a cluster": -0.81, "HSE06-D3(BJ)": -0.82, "rev-vdW-DF2": -0.69, "RPBE": 0.27, "ωB97M-V": -0.81}], "agreement": {"margin": 0.03, "all methods but CCSD(T) on a cluster and RPBE": {"on_each_member's_sign": {"agree": 2, "disagree": 0}, "on_each_pair's_order": {"agree": 1, "disagree": 0}}, "all methods": {"on_each_member's_sign": {"agree": 0, "disagree": 2}, "on_each_pair's_order": {"agree": 0, "disagree": 0, "too_close_to_tell": 1}}, "HSE06-D3(BJ) against r²SCAN+rVV10": {"on_each_member's_sign": {"agree": 2, "disagree": 0}, "on_each_pair's_order": {"agree": 1, "disagree": 0}, "mean_difference": -0.065, "mean_absolute_difference_as_percent_of_the_mean_size": 9.9, "mean_absolute_difference_in_changes_between_members_as_percent_of_their_mean_size": 13.0}, "rev-vdW-DF2 against r²SCAN+rVV10": {"on_each_member's_sign": {"agree": 2, "disagree": 0}, "on_each_pair's_order": {"agree": 1, "disagree": 0}, "mean_difference": 0.075, "mean_absolute_difference_as_percent_of_the_mean_size": 11.5, "mean_absolute_difference_in_changes_between_members_as_percent_of_their_mean_size": 4.3}, "ωB97M-V against r²SCAN+rVV10": {"on_each_member's_sign": {"agree": 2, "disagree": 0}, "on_each_pair's_order": {"agree": 1, "disagree": 0}, "mean_difference": -0.04, "mean_absolute_difference_as_percent_of_the_mean_size": 6.1, "mean_absolute_difference_in_changes_between_members_as_percent_of_their_mean_size": 0.0}, "CCSD(T) on a cluster against r²SCAN+rVV10": {"on_each_member's_sign": {"agree": 2, "disagree": 0}, "on_each_pair's_order": {"agree": 1, "disagree": 0}, "mean_difference": -0.04, "mean_absolute_difference_as_percent_of_the_mean_size": 6.1, "mean_absolute_difference_in_changes_between_members_as_percent_of_their_mean_size": 0.0}, "RPBE against r²SCAN+rVV10": {"on_each_member's_sign": {"agree": 0, "disagree": 2}, "on_each_pair's_order": {"agree": 0, "disagree": 0, "too_close_to_tell": 1}, "mean_difference": 0.915, "mean_absolute_difference_as_percent_of_the_mean_size": 139.7, "mean_absolute_difference_in_changes_between_members_as_percent_of_their_mean_size": 108.7}}}, {"quantity": "the reaction energy, in eV", "methods_and_checks": ["Plane-wave PAW DFT on slabs in the DFT code, with no zero-point terms. A learned potential proposed the structures, r²SCAN+rVV10 converged them, and any other method is a single point on those. This sort of step missed our check against measurements. Against 4 measured apparent activation energies, of silanes with silica's OH and of water with Al–CH₃, with zero-point terms added, r²SCAN+rVV10 was off by 0.27 eV on average (31% of their mean size), and too low in 2. On the same structures the error was 0.26 eV (30%) in HSE06-D3(BJ), 0.28 eV (33%) in rev-vdW-DF2, 0.48 eV (56%) in RPBE. Of 5 differences over 0.3 eV between those cases, r²SCAN+rVV10 had the right sign in 3, and was off by 0.45 eV (55%) on average. One reference was measured in supercritical CO₂, and one is our slope through two measured rates. No barrier of a metal precursor, or on a nitride, was checked. As a rough test of energies, one molecule's ligand exchanges in r²SCAN+rVV10 released this share of a whole cycle's measured heat, which includes the film's condensation: 72% for Al₂O₃. RPBE has no dispersion term, so can put a state that dispersion binds, as it does a large adsorbed molecule, far too high. The methods' agreement is therefore also counted without it. A value “on a cluster” is a hybrid's on the slab, corrected to the named method on a cluster that is cut from it, and so isn't independent of that hybrid's."], "members": [{"member": "Cl", "note": "Its own record lists a doubt. In RPBE another of its products lies lower.", "r²SCAN+rVV10": -0.22, "HSE06-D3(BJ)": -0.4, "rev-vdW-DF2": -0.18, "RPBE": 0.72, "ωB97M-V": -0.32}, {"member": "OMe", "note": "Its own record lists a doubt.", "r²SCAN+rVV10": -0.12, "HSE06-D3(BJ)": -0.3, "rev-vdW-DF2": -0.08, "RPBE": 0.7, "ωB97M-V": -0.19}], "agreement": {"margin": 0.03, "all methods but RPBE": {"on_each_member's_sign": {"agree": 2, "disagree": 0}, "on_each_pair's_order": {"agree": 1, "disagree": 0}}, "all methods": {"on_each_member's_sign": {"agree": 0, "disagree": 2}, "on_each_pair's_order": {"agree": 0, "disagree": 0, "too_close_to_tell": 1}}, "HSE06-D3(BJ) against r²SCAN+rVV10": {"on_each_member's_sign": {"agree": 2, "disagree": 0}, "on_each_pair's_order": {"agree": 1, "disagree": 0}, "mean_difference": -0.18, "mean_absolute_difference_as_percent_of_the_mean_size": 105.9, "mean_absolute_difference_in_changes_between_members_as_percent_of_their_mean_size": 0.0}, "rev-vdW-DF2 against r²SCAN+rVV10": {"on_each_member's_sign": {"agree": 2, "disagree": 0}, "on_each_pair's_order": {"agree": 1, "disagree": 0}, "mean_difference": 0.04, "mean_absolute_difference_as_percent_of_the_mean_size": 23.5, "mean_absolute_difference_in_changes_between_members_as_percent_of_their_mean_size": 0.0}, "ωB97M-V against r²SCAN+rVV10": {"on_each_member's_sign": {"agree": 2, "disagree": 0}, "on_each_pair's_order": {"agree": 1, "disagree": 0}, "mean_difference": -0.085, "mean_absolute_difference_as_percent_of_the_mean_size": 50.0, "mean_absolute_difference_in_changes_between_members_as_percent_of_their_mean_size": 30.0}, "RPBE against r²SCAN+rVV10": {"on_each_member's_sign": {"agree": 0, "disagree": 2}, "on_each_pair's_order": {"agree": 0, "disagree": 0, "too_close_to_tell": 1}, "mean_difference": 0.88, "mean_absolute_difference_as_percent_of_the_mean_size": 517.6, "mean_absolute_difference_in_changes_between_members_as_percent_of_their_mean_size": 120.0}}}]}